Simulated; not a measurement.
{"formula": "YIr", "space_group": "Pnma", "property": "Bader charges", "method": {"name": "r²SCAN, with Bader's analysis of the density", "program": "our DFT code", "known_error": "In our tests on over 100 crystals, our DFT code's and VASP's mean charges of an element differed by 0.01 e in the median, and by about 0.3 e at most, in perchlorates, where our DFT code's match a calculation with all the electrons."}, "notes": ["A Bader charge is not an oxidation state: in a salt it's usually smaller, and in an alloy it also counts how the atoms share the space.", "Our own script averages the atoms' charges, and gives any maximum of the density on a bond between two like atoms of a non-metal or metalloid to those atoms.", "Electrons between the atoms, as in an electride, count as an atom's unless the density has a maximum there.", "The values leave out spin–orbit coupling."], "caution": "The crystal's structure or ground state is in some doubt; see the notes after the results.", "values": {"mean_charges_e": {"Y": 1.68, "Ir": -1.68}, "mean_basin_volumes_Å3": {"Y": 15.5, "Ir": 28.3}}, "structure": {"cell": {"a": 7.492, "b": 4.164, "c": 5.605}, "sites": [["Y", "4c", 0.1762, 0.25, 0.114], ["Ir", "4c", 0.0361, 0.25, 0.6272]], "relaxed_in": "r²SCAN", "starting_structure": "a calculated one from the Alexandria database"}, "ground_state": {"method": "r²SCAN", "program": "our DFT code", "energy_above_hull_meV_per_atom": 74, "magnetic_order": "none"}, "notes_on_the_results": {"notes": ["The remaining notes are on the crystal's structure and ground state.", "Another structure of this formula, a measured one (COD 1523282) in space group Pm-3m, lies 74 meV per atom below the crystal."]}, "run_times": {"this_property": ["Our DFT code, r²SCAN single point with Bader charges (8 atoms, 480 k-points): 31 s on 4 vCPUs (Intel Xeon)."]}}